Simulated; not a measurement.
{"formula": "ErCuAl", "space_group": "P-62m", "property": "optical response and colour of a metal", "method": {"name": "r²SCAN", "program": "our DFT code", "known_error": "In our tests on 21 metals, its reflectance near 633 nm missed the measured one by 4 percentage points in the median, but by 19 to 28 in copper, TiN and AuAl₂, and in an earlier test by 38 in VN."}, "notes": ["The spectrum is that of independent particles, without local fields or spin–orbit coupling. The free electrons' damping isn't calculated, but taken as 0.1 eV. The transitions between bands are smeared by 0.1 eV, and their lifetimes, which would smooth peaks and dips, are left out.", "A reflectance is a flat surface's at normal incidence, and the colour is that of its mirror reflection in daylight. They and ε are means over polarisations. The film is free-standing and has that mean ε, and the sunlight is AM1.5G. The sphere is far smaller than the wavelength, and a value for a range is a mean over photon energy.", "r²SCAN puts the filled d bands of Cu too high, so any transitions from them begin too low, in a true metal by some tenths of an eV. The 4f electrons of Er are held in the core, so every transition from or to them is missing.", "The lowest plasmon is taken as the first energy at which ε₁ rises through zero with an ε₂ under 2, or under 5 if that zero is sharp. The strongest peak of energy loss can lie far higher. Over 8 eV ε₁ often grazes zero, so the plasmon can be many eV wide, and another zero could have counted. Its energy hasn't been tested against measurement.", "The remaining notes are on the crystal's structure and ground state.", "Er is calculated as trivalent, with its 4f electrons held in the core, so their moment and levels are left out. Its PAW file is pslibrary's, regenerated with an added f projector that was set by agreement with VASP."], "caution": "The crystal's structure or ground state is in some doubt; see the notes after the results.", "structure": {"cell": {"a": 6.949, "c": 3.957}, "sites": [["Er", "3f", 0.4151, 0, 0], ["Cu", "1a", 0, 0, 0], ["Cu", "2d", "1/3", "2/3", 0.5], ["Al", "3g", 0.7647, 0, 0.5]], "relaxed_in": "r²SCAN", "starting_structure": "a calculated one from the Materials Project"}, "values": {"unscreened_plasma_energy_of_free_electrons_eV": 4.07, "least_unscreened_plasma_energy_over_polarisations_eV": 3.71, "polarisation_of_plasmon_and_onset": "along c", "lowest_plasmon_eV": 14.62, "interband_onset_eV": null, "reflectance_percent": {"450 nm": 54, "550 nm": 54, "633 nm": 54, "650 nm": 55}, "permittivity_at_633_nm": {"ε1": -1.4, "ε2": 18}, "interband_ε2": {"0.5 eV": 47, "0.75 eV": 37, "1 eV": 30, "1.25 eV": 24, "1.5 eV": 24, "2 eV": 18, "3 eV": 13, "5 eV": 6.7}, "plasmonic_quality_−ε1/ε2_at_633_nm": 0.08, "colour_CIELAB": {"L*": 78, "a*": 0, "b*": 0, "C*": 0}, "sunlight_absorbed_by_an_opaque_piece_percent": 42, "daylight_through_a_10_nm_film_percent": 24, "width_of_hyperbolic_range_eV": 0.0, "absorption_of_a_small_sphere_in_water_um2_per_um3": {"400 to 700 nm": 16, "700 to 1350 nm": 5.6}, "mean_interband_ε2_from_800_to_2500_nm": 32}, "ground_state": {"method": "r²SCAN", "program": "our DFT code", "energy_above_hull_meV_per_atom": 0, "magnetic_order_without_4f_moments": "none"}, "notes_on_the_results": {"notes": ["The free electrons' plasma energy is 4.07 eV (3.7 across c and 4.7 along c). The plasmon is given for light polarised along c, where the crystal conducts best. That polarisation's ε₁ first rises through zero at 1.39 eV, but with an ε₂ of 17 that is too damped to count as a plasmon. The lowest zero that is sharp, or has little loss, is the plasmon at 14.62 eV.", "For light polarised along c, the ε₂ of the transitions between bands is already over 1 at 0.3 eV, the lowest energy that is looked at, so no onset is given. A clear window, in which it stays under 1 just above the plasmon, is looked for only where the plasmon lies under 5 eV.", "At 633 nm, depending on the polarisation, it reflects 53% across c and 56% along c, a contrast of 3 points.", "The absorption of a small sphere of it in water has no strong, clear peak between 0.5 and 5 eV, but rises to 77 μm² per μm³ by 5 eV. The sphere's plasmon needs ε₁ near −3.5 and a small ε₂.", "From 3.11 eV to 3.51 eV, ε₁ is negative for one polarisation and positive for another, and that is the widest of several such stretches. But to count as hyperbolic it has to be larger in size than ε₂ in both, and no such range is 0.05 eV wide. Within that stretch it comes nearest at 3.32 eV, where ε is −4.4 + 11i across c and 1.9 + 11i along c.", "The remaining notes are on the crystal's structure and ground state.", "Learned potentials relaxed some other structures of this formula and put them higher, and DFT didn't calculate them, so one may still be lower."]}, "run_times": {"this_property": ["Our DFT code, r²SCAN single point with independent-particle optics (9 atoms, 539 k-points, 64 empty bands): 16 min on 4 vCPUs (AMD EPYC)."]}}